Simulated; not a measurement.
{"material": "amorphous SiO₂/largely crystalline HfO₂ with an oxide layer of 50% Al and 50% W", "family": "dipole layers between amorphous silica and largely crystalline hafnia", "design": {"dopant": "Al", "codopant": "W", "share": 50}, "added_cations_1e14_per_cm2": {"Al": 3.63, "W": 3.63}, "method": "Learned potentials made this structure. NEP89 quenched the two films, and PET-MAD relaxed them, and then, with every mass set to 25 u, melted the middle of the stack at 5000 K, held it at 3200 K for 4.5 ps, cooled it to 1400 K in 9 ps and then to 100 K, and relaxed it. r²SCAN at 500 eV (PAW, Γ point, dipole correction) then relaxed it for up to 12 steps, towards 0.12 eV/Å. Atoms tagged 0 stayed where the potentials put them, and those tagged 2 moved as one body. The undoped stacks' and crystalline oxides' values were calculated beforehand in the DFT code, with the same PAW files. A threshold shift is the vacuum step of a blank, which is the same stack with a layer of HfO₂, less this stack's.", "check_against_measurements": "This method missed its check: for six elements, differences between mean shifts were 0.32 V off, where 0.25 was allowed and predicting no change gives 0.44. That supports a large change's direction, and not its size. The other quantities are unchecked. Measured with Al alone, in other stacks: +40 mV for each 10¹⁴/cm² (Suarez-Segovia et al., IEEE Electron Device Letters), and +0.12 V for 0.56 nm of its oxide (Zheng et al., IEEE Transactions on Electron Devices, 2022). No measured shift was compared for W.", "limits": "There is no silicon channel, gate metal or fixed charge, and the layer was put at the interface by hand. The potentials have no explicit long-range electrostatics. PET-MAD's energies favour large dipoles more than r²SCAN's do, so it probably exaggerates differences between layers. The slab's free faces can set its gap. The melt's height is fixed by an assumed volume for each oxide, which the added thickness mostly repeats.", "note": "This is one small glass. Its step scatters from glass to glass by 0.6 to 1.2 V, depending on the layer, so only the mean of many is a prediction. A state's shares are as the DFT code divides it among the atoms, and another division would give other shares.", "zero_of_the_shifts": "The blank only adds HfO₂ to HfO₂, which should shift nothing, yet its vacuum step lies 0.26 ± 0.05 V from that of the stack with no layer, for an unknown cause. So the zero of these shifts is unsure by about that much, and those from the blank were mostly more negative than the measured ones.", "threshold_shift_of_all_cells_V": {"mean": 0.095, "standard_error": 0.073, "cells": 124, "mean_from_the_stack_with_no_layer": 0.362}, "r2SCAN": {"vacuum_step_hafnia_less_silica_eV": -1.015, "slab_gap_eV": 2.776, "highest_filled_state_shares": {"O": 0.95, "Si": 0.0, "Hf": 0.04, "Al": 0.01, "W": 0.0}, "lowest_empty_state_shares": {"O": 0.39, "Si": 0.01, "Hf": 0.02, "Al": 0.0, "W": 0.57}, "threshold_shift_V": -0.574, "largest_force_left_eV_per_angstrom": 0.108, "dopants": {"Al": {"effective_coordination_number": 4.27, "oxygen_bond_angstrom": 1.813, "share_of_its_oxygens_on_Si": 0.12, "share_of_its_oxygens_on_Hf": 0.94}, "W": {"effective_coordination_number": 4.6, "oxygen_bond_angstrom": 1.838, "share_of_its_oxygens_on_Si": 0.22, "share_of_its_oxygens_on_Hf": 0.61}}, "Si_O_Si_bridges": 44, "oxygens_on_one_Si": 8, "O_O_bonds": 0}, "structure_from_the_learned_potentials": {"cell_angstrom": [10.5, 10.5, 30.0], "elements": "O Si O O Si O O O O O O O Si Si O O Si Si O O Si O O O O O O Si Si O Si Si O Si Si Si O Si O O O Si Si O O O O O Si Si O O Si Si O O O O O O Si O O O O Si O O O O Si O O O O Hf O O Hf O O O O O O O Hf O O O O O O Hf O O O O Hf O O O Hf Hf O O Hf Hf O O O O O O O O Hf O Hf O Hf Hf O Hf O Hf O Hf O Hf Hf O Hf O O Hf O Hf Hf O O Hf O Hf O O O O O O Al O O O Al W O O O O W O Al W Al O O O W O", "tags": "11101010001001110000010010011111101100010101111100010010000101001011001012222211221111222121212211221211112221111112122212222121211121212221121111111111111111111111111111", "positions_angstrom": [[0.334, 4.048, 12.587], [2.051, 8.198, 12.226], [10.17, 1.904, 11.27], [10.174, 3.996, 5.446], [4.145, 0.976, 10.531], [6.128, 1.006, 5.924], [5.684, 1.48, 10.461], [4.032, 7.667, 8.547], [0.287, 7.834, 7.762], [8.171, 8.088, 8.111], [3.27, 1.307, 11.853], [9.475, 1.37, 5.837], [5.433, 10.312, 6.818], [3.295, 3.57, 9.63], [9.815, 8.345, 10.063], [9.041, 10.042, 11.796], [9.619, 8.668, 8.512], [2.504, 10.096, 7.08], [2.319, 4.42, 5.824], [2.261, 8.677, 6.278], [0.765, 8.012, 6.217], [6.879, 7.174, 10.103], [1.303, 0.606, 6.707], [10.314, 9.224, 5.607], [8.359, 7.415, 12.166], [5.412, 8.695, 6.501], [7.575, 3.194, 5.748], [0.219, 4.11, 14.195], [3.289, 0.46, 13.269], [3.518, 1.971, 9.385], [7.068, 6.6, 11.585], [8.724, 1.096, 11.386], [10.019, 4.226, 10.088], [4.936, 7.294, 7.243], [5.37, 4.936, 11.744], [0.399, 3.366, 11.119], [6.409, 2.52, 8.05], [6.594, 1.3, 9.111], [6.242, 6.45, 7.69], [1.892, 3.578, 10.469], [8.523, 5.543, 8.67], [9.503, 8.514, 11.634], [10.264, 0.127, 6.491], [8.045, 1.181, 9.878], [9.364, 5.008, 14.652], [10.085, 0.046, 16.134], [7.019, 4.919, 11.496], [5.49, 6.558, 12.157], [9.132, 2.937, 6.154], [0.816, 5.0, 6.078], [6.099, 10.469, 8.301], [2.486, 7.968, 10.674], [6.217, 2.586, 6.425], [9.75, 4.507, 8.544], [9.2, 0.698, 20.898], [9.269, 3.171, 7.758], [0.504, 5.069, 7.676], [4.152, 6.164, 6.367], [0.719, 6.55, 5.514], [4.281, 9.851, 10.366], [3.755, 4.588, 6.597], [4.415, 4.358, 10.583], [2.544, 9.824, 8.672], [3.454, 4.271, 8.161], [0.425, 8.236, 12.359], [7.463, 6.754, 8.683], [4.91, 4.14, 13.118], [6.274, 2.771, 15.123], [3.888, 0.28, 6.677], [4.923, 3.544, 6.099], [3.37, 8.761, 9.571], [9.679, 10.195, 7.954], [7.572, 9.724, 14.529], [2.817, 2.416, 22.534], [0.091, 2.407, 22.729], [4.221, 7.657, 23.024], [2.849, 0.659, 24.485], [8.101, 0.659, 24.485], [6.72, 0.94, 14.196], [10.294, 6.016, 19.746], [0.085, 5.904, 22.733], [8.095, 4.158, 24.5], [8.921, 7.671, 20.937], [3.002, 3.021, 18.54], [4.056, 3.246, 16.144], [4.888, 0.536, 13.609], [9.468, 4.154, 23.024], [2.845, 4.156, 24.495], [0.41, 0.652, 24.544], [6.634, 5.383, 15.111], [2.808, 5.902, 22.537], [8.951, 9.65, 18.436], [8.058, 5.902, 22.539], [5.028, 5.889, 20.09], [8.068, 2.418, 22.539], [0.092, 9.402, 22.725], [6.135, 8.819, 17.114], [6.934, 5.949, 20.015], [1.559, 2.407, 24.116], [8.098, 7.655, 24.49], [3.574, 8.015, 15.687], [5.656, 7.662, 24.554], [7.438, 2.397, 17.794], [3.641, 1.538, 17.174], [4.301, 0.022, 16.041], [1.26, 3.713, 20.837], [4.221, 4.158, 23.024], [6.81, 2.41, 24.121], [5.338, 9.407, 22.732], [3.966, 5.5, 15.452], [6.427, 9.987, 19.962], [0.096, 2.696, 14.913], [4.262, 7.68, 20.894], [6.997, 2.249, 19.867], [3.766, 10.29, 18.428], [0.406, 7.655, 24.549], [3.327, 4.779, 17.48], [5.661, 0.658, 24.547], [9.473, 7.653, 23.021], [5.654, 4.158, 24.553], [2.975, 9.145, 20.08], [4.227, 0.66, 23.02], [2.846, 7.655, 24.492], [6.805, 5.907, 24.124], [5.342, 2.411, 22.731], [0.979, 7.105, 18.439], [5.334, 5.91, 22.738], [8.274, 9.581, 16.353], [2.815, 9.406, 22.536], [1.45, 5.621, 20.877], [8.227, 9.481, 20.359], [5.456, 1.744, 18.128], [1.558, 9.402, 24.116], [2.034, 6.276, 16.887], [8.067, 9.405, 22.537], [2.619, 2.38, 20.416], [0.404, 4.154, 24.55], [9.478, 0.654, 23.019], [6.808, 9.407, 24.118], [1.583, 1.296, 17.023], [7.484, 0.945, 16.431], [1.554, 5.902, 24.12], [2.77, 9.474, 12.864], [0.203, 0.391, 18.307], [7.777, 1.576, 12.627], [7.82, 4.326, 17.18], [4.176, 0.885, 20.804], [1.57, 0.726, 19.862], [3.671, 7.933, 18.431], [0.848, 7.785, 15.121], [8.573, 5.877, 20.608], [4.177, 4.228, 20.908], [1.584, 7.769, 20.392], [9.016, 4.114, 20.934], [0.818, 1.182, 15.405], [2.216, 6.778, 15.009], [8.138, 7.39, 16.148], [1.447, 5.05, 14.701], [4.989, 5.323, 18.186], [2.225, 1.003, 14.351], [5.276, 4.29, 14.903], [1.111, 9.072, 18.232], [5.65, 1.035, 19.782], [8.598, 5.67, 16.192], [8.598, 2.407, 20.583], [10.011, 5.973, 17.188], [2.443, 5.666, 19.18], [9.243, 2.018, 18.633], [4.391, 8.979, 17.057], [2.583, 6.959, 13.166]]}, "structure_after_r2SCAN": {"cell_angstrom": [10.5, 10.5, 30.0], "elements": "O Si O O Si O O O O O O O Si Si O O Si Si O O Si O O O O O O Si Si O Si Si O Si Si Si O Si O O O Si Si O O O O O Si Si O O Si Si O O O O O O Si O O O O Si O O O O Si O O O O Hf O O Hf O O O O O O O Hf O O O O O O Hf O O O O Hf O O O Hf Hf O O Hf Hf O O O O O O O O Hf O Hf O Hf Hf O Hf O Hf O Hf O Hf Hf O Hf O O Hf O Hf Hf O O Hf O Hf O O O O O O Al O O O Al W O O O O W O Al W Al O O O W O", "tags": "11101010001001110000010010011111101100010101111100010010000101001011001012222211221111222121212211221211112221111112122212222121211121212221121111111111111111111111111111", "positions_angstrom": [[0.567, 3.894, 12.477], [2.075, 8.122, 12.176], [10.215, 1.811, 11.17], [10.174, 3.996, 5.446], [4.2, 0.946, 10.55], [6.128, 1.006, 5.924], [5.722, 1.484, 10.481], [4.032, 7.667, 8.547], [0.287, 7.834, 7.762], [8.171, 8.088, 8.111], [3.365, 1.25, 11.913], [9.475, 1.37, 5.837], [5.433, 10.312, 6.818], [3.352, 3.5, 9.586], [9.854, 8.265, 10.039], [9.097, 9.956, 11.716], [9.619, 8.668, 8.512], [2.504, 10.096, 7.08], [2.319, 4.42, 5.824], [2.261, 8.677, 6.278], [0.765, 8.012, 6.217], [6.874, 7.161, 10.112], [1.303, 0.606, 6.707], [10.314, 9.224, 5.607], [8.436, 7.285, 12.124], [5.412, 8.695, 6.501], [7.575, 3.194, 5.748], [0.623, 3.884, 14.069], [3.561, 0.271, 13.232], [3.587, 1.898, 9.364], [7.155, 6.473, 11.533], [8.769, 1.016, 11.348], [10.041, 4.191, 10.077], [4.936, 7.294, 7.243], [5.561, 4.712, 11.658], [0.457, 3.258, 11.008], [6.409, 2.52, 8.05], [6.594, 1.3, 9.111], [6.242, 6.45, 7.69], [1.918, 3.469, 10.326], [8.523, 5.543, 8.67], [9.546, 8.424, 11.611], [10.264, 0.127, 6.491], [8.051, 1.137, 9.859], [9.769, 4.727, 14.551], [10.49, -0.258, 15.908], [7.168, 4.809, 11.258], [5.636, 6.293, 12.212], [9.132, 2.937, 6.154], [0.816, 5.0, 6.078], [6.099, 10.469, 8.301], [2.462, 7.973, 10.615], [6.217, 2.586, 6.425], [9.75, 4.507, 8.544], [9.667, 0.314, 20.525], [9.269, 3.171, 7.758], [0.504, 5.069, 7.676], [4.152, 6.164, 6.367], [0.719, 6.55, 5.514], [4.311, 9.824, 10.362], [3.755, 4.588, 6.597], [4.471, 4.244, 10.571], [2.544, 9.824, 8.672], [3.454, 4.271, 8.161], [0.459, 8.144, 12.361], [7.463, 6.754, 8.683], [5.343, 3.744, 12.98], [6.694, 2.545, 15.225], [3.888, 0.28, 6.677], [4.923, 3.544, 6.099], [3.377, 8.765, 9.554], [9.679, 10.195, 7.954], [7.899, 9.465, 14.323], [3.282, 2.042, 22.212], [0.556, 2.034, 22.407], [4.686, 7.283, 22.702], [3.314, 0.285, 24.163], [8.566, 0.286, 24.164], [6.917, 0.628, 14.218], [10.748, 5.636, 19.495], [0.55, 5.53, 22.411], [8.56, 3.784, 24.178], [9.347, 7.302, 20.606], [3.414, 2.701, 18.214], [4.353, 2.994, 15.816], [5.165, 0.214, 13.358], [9.933, 3.78, 22.703], [3.31, 3.782, 24.173], [0.875, 0.279, 24.222], [7.083, 5.111, 14.902], [3.273, 5.528, 22.215], [9.404, 9.244, 18.174], [8.523, 5.528, 22.217], [5.454, 5.548, 19.799], [8.533, 2.044, 22.217], [0.556, 9.028, 22.404], [6.589, 8.403, 16.925], [7.362, 5.603, 19.721], [2.024, 2.033, 23.795], [8.563, 7.281, 24.168], [3.921, 7.859, 15.404], [6.121, 7.288, 24.232], [7.728, 2.144, 17.498], [3.955, 1.232, 16.779], [5.116, -0.194, 15.832], [1.713, 3.339, 20.529], [4.686, 3.784, 22.702], [7.275, 2.036, 23.799], [5.802, 9.033, 22.411], [4.424, 5.304, 15.23], [6.847, 9.667, 19.618], [0.567, 2.444, 14.738], [4.702, 7.321, 20.582], [7.384, 1.912, 19.574], [4.101, 10.019, 18.041], [0.871, 7.282, 24.227], [3.717, 4.486, 17.22], [6.126, 0.284, 24.225], [9.938, 7.279, 22.7], [6.119, 3.784, 24.231], [3.316, 8.865, 19.771], [4.692, 0.286, 22.699], [3.311, 7.281, 24.17], [7.27, 5.534, 23.803], [5.807, 2.037, 22.41], [1.376, 6.825, 18.234], [5.799, 5.536, 22.416], [8.723, 9.265, 16.11], [3.28, 9.032, 22.214], [1.9, 5.243, 20.596], [8.617, 9.1, 20.06], [5.775, 1.498, 17.846], [2.022, 9.029, 23.795], [2.448, 6.03, 16.676], [8.532, 9.032, 22.215], [3.12, 2.066, 20.11], [0.868, 3.78, 24.229], [9.943, 0.281, 22.697], [7.273, 9.033, 23.797], [1.882, 1.042, 16.968], [7.859, 0.58, 16.275], [2.019, 5.528, 23.799], [2.756, 9.411, 12.848], [0.564, 0.106, 18.231], [7.89, 1.455, 12.646], [8.221, 4.121, 17.055], [4.613, 0.503, 20.488], [2.022, 0.372, 19.701], [4.126, 7.675, 18.141], [1.18, 7.544, 15.039], [9.009, 5.501, 20.303], [4.614, 3.841, 20.585], [2.022, 7.407, 20.169], [9.449, 3.74, 20.614], [1.179, 0.939, 15.348], [2.57, 6.586, 14.834], [8.52, 7.144, 15.85], [1.876, 4.814, 14.518], [5.414, 4.959, 17.89], [2.812, 0.784, 14.596], [5.692, 4.041, 14.752], [1.591, 8.802, 18.135], [6.056, 0.707, 19.447], [8.971, 5.435, 16.03], [9.019, 2.048, 20.222], [10.379, 5.81, 17.014], [2.906, 5.37, 18.918], [9.586, 1.714, 18.346], [4.876, 8.706, 16.793], [2.72, 6.842, 12.971]]}, "run_times": ["melt and quench of 2 cells with the learned potential PET-MAD, 64 runs (170 atoms): 2,884 to 5,459 s each on 4 vCPUs (AMD EPYC).", "r²SCAN relaxation, 127 runs (170 atoms): 126 to 1,342 s each on 16 vCPUs (AMD EPYC, Intel Xeon).", "HSE06 single point, 4 runs (170 atoms): 478 to 1,537 s each on 16 vCPUs (AMD EPYC, Intel Xeon)."]}